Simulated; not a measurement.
{"formula": "TaNiPd6", "space_group": "I4/mmm", "property": "Bader charges", "method": {"name": "r²SCAN, with Bader's analysis of the density", "program": "our DFT code", "known_error": "In our tests on over 100 crystals, our DFT code's and VASP's mean charges of an element differed by 0.01 e in the median, and by about 0.3 e at most, in perchlorates, where our DFT code's match a calculation with all the electrons."}, "notes": ["Sites are numbered by element in the order of the structure's list, and are given only where an element's atoms differ by 0.05 e or more.", "A Bader charge is not an oxidation state: in a salt it's usually smaller, and in an alloy it also counts how the atoms share the space.", "Our own script averages the atoms' charges, and gives any maximum of the density on a bond between two like atoms of a non-metal or metalloid to those atoms.", "Electrons between the atoms, as in an electride, count as an atom's unless the density has a maximum there.", "The values leave out spin–orbit coupling."], "values": {"mean_charges_e": {"Ta": 1.64, "Ni": -0.09, "Pd": -0.26}, "charges_of_unlike_sites_e": {"Pd1": -0.09, "Pd2": -0.35}, "mean_basin_volumes_Å3": {"Ta": 12.3, "Ni": 11.4, "Pd": 15.5}}, "structure": {"cell": {"a": 3.89, "c": 15.414}, "sites": [["Ta", "2a", 0, 0, 0], ["Ni", "2b", 0, 0, 0.5], ["Pd", "4e", 0, 0, 0.2522], ["Pd", "8g", 0, 0.5, 0.1175]], "relaxed_in": "r²SCAN", "starting_structure": "a calculated one from the Alexandria database"}, "ground_state": {"method": "r²SCAN", "program": "our DFT code", "energy_above_hull_meV_per_atom": 26, "magnetic_order": "none"}, "run_times": {"this_property": ["Our DFT code, r²SCAN single point with Bader charges (8 atoms, 800 k-points): 26 s on 4 vCPUs (AMD EPYC)."]}}